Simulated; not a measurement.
{"material": "amorphous B₇₀Si₂₂Na₈ oxide", "family": "silicate glasses and oxynitrides", "design": {"base": "B", "second": "Si", "second_percent": 22, "third": "Na", "third_percent": 8, "fourth": null, "fourth_percent": 0, "nitrogen": 0}, "nominal_atomic_percent": {"B": 27.67, "Na": 3.16, "O": 60.47, "Si": 8.7}, "method": "One cell of this glass, which learned potentials quenched from the melt and DFT then relaxed. One cell's values scatter about the glass's. Springs kept the hot anions from pairing. So fast a quench leaves more disorder than a real glass has, and the composition may really crystallise or unmix. VASP then calculated the cells in r²SCAN+rVV10 at one k-point, without spin. A learned potential proposes how the ions follow a strain or a field, and directions in which it slides are pinned. That can leave one cell's modulus a fifth too high. The moduli are Voigt's averages, an upper bound. Neighbours are counted within 1.32 times the cation's usual distance to its three nearest anions, and their means are over the cations. The mean bond length averages each kind of bond's median. The formation energy is from the elements' crystals and molecules, with no correction. The electrons' responses are plain r²SCAN's. The spectrum is of independent electrons on a finer mesh, with the empty bands raised by HSE06's shift. Tauc's line is fitted where α is 30,000 to 200,000 per cm, and no gap is given where it ends well below the cells' lowest transitions. The index is at 633 nm, from ε∞ in a finite field, with that spectrum's dispersion.", "check_against_measurements": {"summary": "Against measurements on dense films and bulk glasses of oxides and oxynitrides, this method's mean error, and its root-mean-square error in a change, were: density 1% low and 5% (45 cases); Young's modulus 18% low and 21% (29 cases); index 1% high and 3% (34 cases); dielectric constant κ 3% low and 37% (76 cases); Tauc gap 13% low and 23% (31 cases, and 1 with no value). Over amorphous materials of all sorts, they were 1% high and 2% for 50 bond lengths, and 1% high and 13% for 53 coordination numbers. No formation energy or thermal conductivity was compared.", "properties": {"density": {"bar": "met", "least_change_taken_as_resolved": "12%"}, "Young's modulus": {"bar": "missed, with an error in a change of 21% (23% among films), against a bar of 11% and 64% for predicting no change", "least_change_taken_as_resolved": "26%"}, "refractive index": {"bar": "missed, with an error in a change of 4.1% among films, against a bar of 3.5% and 19% for predicting no change", "least_change_taken_as_resolved": "7%"}, "dielectric constant κ": {"bar": "missed, with an error in a change of 37% (45% among films), against a bar of 15% and 90% for predicting no change", "least_change_taken_as_resolved": "57%"}, "Tauc gap": {"bar": "missed, with an error in a change of 23%, against a bar of 9% and 39% for predicting no change", "least_change_taken_as_resolved": "26%"}, "mean bond length": {"bar": "missed, with an error in a change of 2.7% among films, against a bar of 2% and 22% for predicting no change", "least_change_taken_as_resolved": "4%"}, "mean coordination number": {"bar": "missed, with an error in a change of 13% (15% among films), against a bar of 10% and 69% for predicting no change", "least_change_taken_as_resolved": "17%"}}}, "atoms_in_the_cell": {"B": 27, "Na": 3, "O": 58, "Si": 8}, "density_g_per_cm3": 2.012, "youngs_modulus_gpa": 32.349, "mean_coordination": 3.368, "mean_bond_length_angstrom": 1.533, "formation_energy_ev_per_atom": -2.621, "static_dielectric_constant": 3.932, "refractive_index": 1.468, "tauc_gap_ev": 7.636, "bulk_modulus_gpa": 21.032, "shear_modulus_gpa": 13.006, "electronic_dielectric_constant": 2.131, "hse06_gap_between_levels_at_gamma_ev": 6.362, "failures": [], "structure_from_the_learned_potential": {"cubic_cell_side_angstrom": 10.742, "positions_angstrom": {"B": [[2.778, 4.068, 8.988], [7.177, 4.106, 6.693], [0.576, 4.028, 1.333], [8.047, 8.338, 0.895], [8.43, 8.674, 6.028], [5.151, 6.24, 3.939], [4.517, 2.371, 8.652], [9.157, 3.522, 2.01], [0.551, 2.95, 9.783], [7.123, 6.545, 2.427], [7.179, 2.191, 2.205], [9.507, 6.264, 3.046], [1.529, 8.755, 0.357], [4.292, 0.376, 7.433], [6.977, 8.222, 7.802], [0.861, 6.416, 4.119], [1.723, 10.242, 4.019], [8.221, 0.067, 1.104], [7.91, 6.418, 6.544], [1.356, 7.572, 6.218], [5.138, 5.294, 6.234], [2.371, 1.975, 4.124], [0.791, 6.559, 1.708], [10.513, 9.389, 5.188], [5.054, 0.017, 5.068], [9.359, 7.26, 9.799], [10.719, 8.966, 9.164]], "Na": [[10.43, 3.664, 4.794], [1.507, 1.839, 7.286], [1.025, 0.871, 1.236]], "O": [[8.065, 5.083, 6.305], [9.373, 0.324, 0.378], [9.952, 9.989, 8.668], [4.474, 9.089, 2.417], [10.067, 6.71, 1.913], [8.878, 8.291, 10.568], [1.485, 6.722, 2.983], [0.378, 10.177, 4.252], [7.362, 1.072, 1.451], [5.854, 4.352, 6.928], [7.326, 7.272, 1.301], [8.602, 7.331, 5.81], [10.45, 3.696, 2.439], [4.28, 9.864, 7.924], [4.787, 0.714, 6.208], [0.194, 1.554, 9.38], [0.761, 2.953, 0.501], [2.232, 0.663, 3.53], [4.087, 3.598, 9.026], [4.628, 9.652, 10.575], [6.36, 8.658, 8.925], [2.121, 7.6, 7.34], [0.456, 8.603, 6.059], [4.13, 0.841, 1.55], [1.206, 7.542, 0.732], [8.29, 1.21, 8.906], [5.83, 6.289, 2.765], [4.205, 6.069, 6.818], [8.281, 2.81, 2.78], [5.493, 5.357, 4.912], [3.992, 7.538, 9.085], [7.847, 9.561, 1.495], [5.917, 2.657, 2.417], [3.669, 1.414, 8.118], [8.82, 6.031, 9.808], [10.349, 7.651, 8.935], [1.465, 6.538, 5.351], [4.99, 9.394, 5.022], [4.129, 7.106, 4.164], [7.648, 2.847, 6.959], [1.601, 2.425, 5.075], [1.078, 5.233, 1.132], [3.469, 2.614, 3.501], [1.785, 3.179, 9.075], [8.149, 6.098, 3.217], [10.296, 5.941, 4.145], [1.052, 9.328, 9.929], [10.251, 3.862, 9.386], [2.307, 9.684, 1.084], [5.305, 0.71, 3.933], [2.51, 9.159, 4.244], [7.6, 3.784, 9.351], [7.53, 9.134, 6.944], [9.167, 9.556, 5.307], [8.732, 4.075, 0.85], [7.074, 6.871, 7.544], [5.817, 1.959, 8.764], [2.544, 5.387, 8.76]], "Si": [[8.915, 4.447, 10.022], [4.653, 1.718, 2.837], [3.232, 6.616, 7.991], [3.903, 10.007, 1.223], [4.787, 8.932, 9.152], [4.029, 8.676, 3.911], [9.653, 0.61, 9.512], [7.336, 2.433, 8.512]]}}, "structure_relaxed_by_dft": {"cubic_cell_side_angstrom": 10.769, "positions_angstrom": {"B": [[2.778, 4.079, 9.018], [7.195, 4.119, 6.715], [0.576, 4.044, 1.342], [8.066, 8.348, 0.89], [8.459, 8.7, 6.06], [5.156, 6.255, 3.956], [4.523, 2.377, 8.676], [9.175, 3.538, 2.017], [0.547, 2.956, 9.818], [7.146, 6.557, 2.441], [7.198, 2.191, 2.202], [9.539, 6.285, 3.053], [1.537, 8.776, 0.344], [4.307, 0.373, 7.455], [7.003, 8.233, 7.842], [0.878, 6.449, 4.124], [1.729, 10.274, 4.03], [8.24, 0.056, 1.101], [7.94, 6.431, 6.564], [1.36, 7.599, 6.242], [5.141, 5.31, 6.266], [2.379, 1.985, 4.126], [0.799, 6.582, 1.703], [10.546, 9.419, 5.212], [5.065, 0.02, 5.073], [9.376, 7.276, 9.808], [10.745, 8.992, 9.171]], "Na": [[10.497, 3.69, 4.795], [1.513, 1.832, 7.31], [1.013, 0.855, 1.174]], "O": [[8.085, 5.094, 6.32], [9.39, 0.312, 0.362], [9.982, 10.023, 8.68], [4.475, 9.112, 2.425], [10.096, 6.734, 1.915], [8.881, 8.306, 10.574], [1.494, 6.761, 2.982], [0.383, 10.198, 4.264], [7.393, 1.066, 1.455], [5.874, 4.376, 6.954], [7.358, 7.281, 1.313], [8.628, 7.354, 5.832], [10.47, 3.722, 2.447], [4.318, 9.892, 7.958], [4.781, 0.71, 6.22], [0.19, 1.554, 9.421], [0.761, 2.967, 0.512], [2.237, 0.667, 3.536], [4.088, 3.605, 9.044], [4.646, 9.667, 10.611], [6.374, 8.662, 8.962], [2.12, 7.609, 7.37], [0.467, 8.634, 6.084], [4.143, 0.835, 1.551], [1.209, 7.565, 0.726], [8.304, 1.217, 8.935], [5.853, 6.314, 2.789], [4.212, 6.088, 6.859], [8.297, 2.817, 2.776], [5.488, 5.373, 4.938], [3.994, 7.566, 9.111], [7.883, 9.572, 1.504], [5.931, 2.657, 2.405], [3.679, 1.412, 8.142], [8.855, 6.039, 9.823], [10.364, 7.679, 8.943], [1.476, 6.577, 5.359], [5.012, 9.42, 5.023], [4.14, 7.131, 4.179], [7.664, 2.857, 6.987], [1.617, 2.432, 5.092], [1.082, 5.25, 1.14], [3.469, 2.618, 3.485], [1.781, 3.189, 9.105], [8.181, 6.109, 3.225], [10.339, 5.962, 4.148], [1.055, 9.348, 9.942], [10.267, 3.86, 9.421], [2.315, 9.706, 1.074], [5.306, 0.723, 3.939], [2.525, 9.195, 4.261], [7.619, 3.79, 9.379], [7.565, 9.151, 6.991], [9.199, 9.584, 5.34], [8.754, 4.094, 0.854], [7.108, 6.882, 7.573], [5.827, 1.969, 8.783], [2.548, 5.403, 8.798]], "Si": [[8.931, 4.459, 10.052], [4.664, 1.725, 2.832], [3.234, 6.633, 8.028], [3.912, 10.028, 1.226], [4.803, 8.951, 9.187], [4.038, 8.7, 3.923], [9.67, 0.611, 9.529], [7.348, 2.44, 8.539]]}}, "run_times": ["melt and quench on the learned potential PET-MAD-S 1.6, 6 runs (96 to 100 atoms): 2,977 to 4,267 s each on 4 vCPUs (Intel Xeon).", "r²SCAN+rVV10 relaxation in VASP, 6 runs (96 to 100 atoms): 432 to 1,815 s each on 16 vCPUs (AMD EPYC, Intel Xeon).", "r²SCAN response to a field in VASP, 4 runs (96 to 99 atoms): 671 to 1,429 s each on 16 vCPUs (AMD EPYC, Intel Xeon).", "r²SCAN+rVV10 force constants in VASP, 4 runs (96 to 99 atoms): 733 to 1,466 s each on 16 vCPUs (AMD EPYC, Intel Xeon).", "r²SCAN+rVV10 elastic constants in VASP, 4 runs (96 to 99 atoms): 1,080 to 1,579 s each on 16 vCPUs (AMD EPYC, Intel Xeon).", "HSE06 levels in VASP, 4 runs (96 to 99 atoms): 70 to 166 s each on 16 vCPUs (AMD EPYC, Intel Xeon).", "r²SCAN optical spectrum in VASP, 4 runs (96 to 99 atoms): 365 to 825 s each on 16 vCPUs (AMD EPYC, Intel Xeon).", "r²SCAN+rVV10 elastic constants in VASP, with no result, 2 runs: 1,504 to 2,110 s each on 16 vCPUs (AMD EPYC)."]}